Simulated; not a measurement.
{"formula": "La8Ir3PTe4", "space_group": "R-3m", "property": "Bader charges", "method": {"name": "r²SCAN+rVV10, with Bader's analysis of the density", "program": "our DFT code", "known_error": "In our tests on over 100 crystals, our DFT code's and VASP's mean charges of an element differed by 0.01 e in the median, and by about 0.3 e at most, in perchlorates, where our DFT code's match a calculation with all the electrons."}, "notes": ["A Bader charge is not an oxidation state: in a salt it's usually smaller, and in an alloy it also counts how the atoms share the space.", "Our own script averages the atoms' charges, and gives any maximum of the density on a bond between two like atoms of a non-metal or metalloid to those atoms.", "Electrons between the atoms, as in an electride, count as an atom's unless the density has a maximum there.", "The values leave out spin–orbit coupling."], "values": {"mean_charges_e": {"La": 1.55, "Ir": -1.88, "P": -1.75, "Te": -1.26}, "mean_basin_volumes_Å3": {"La": 22.9, "Ir": 34.0, "P": 32.3, "Te": 41.8}}, "structure": {"cell": {"a": 8.614, "c": 22.632}, "sites": [["La", "6c", 0, 0, 0.2378], ["La", "18h", 0.1629, 0.8371, 0.0969], ["Ir", "9d", 0.5, 0, 0.5], ["P", "3b", 0, 0, 0.5], ["Te", "3a", 0, 0, 0], ["Te", "9e", 0.5, 0, 0]], "relaxed_in": "r²SCAN+rVV10", "starting_structure": "a calculated one from the Alexandria database"}, "ground_state": {"method": "r²SCAN+rVV10", "program": "our DFT code", "energy_above_hull_meV_per_atom": 31, "magnetic_order": "none"}, "run_times": {"this_property": ["Our DFT code, r²SCAN+rVV10 single point with Bader charges (16 atoms, 448 k-points): 38 s on 16 vCPUs (AMD EPYC)."]}}